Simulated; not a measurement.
{"series": "elimination from an adsorbed fragment, as the site's atoms change (reaction: Ge₂H₅* + H* → GeH₂* + GeH₄(g); crystal: Si; face: (001)-2×1; cover of the other sites: H; site: neighbouring atoms of two dimers in one row)", "what_changes": "the site's atoms", "about": "These values are gathered from the members' own records, and the series may have further members that aren't given here. A pair of members is compared in the methods that have both. The methods disagree on it if two put it in opposite orders, each by more than any stated margin, and it's otherwise too close to tell if one is within that margin. Signs are counted likewise. A percentage is null where the mean size is within the margin. Agreement between methods doesn't show that they're right.", "quantities": [{"quantity": "the reaction energy, in eV", "methods_and_checks": ["Plane-wave PAW DFT on slabs in VASP 6.6.1, with no zero-point terms. A learned potential proposed the structures, r²SCAN+rVV10 converged them, and any other method is a single point on those. This sort of step hasn't been checked against measurements. Where 17 of our saddles' energies from the gas were set against experiments, mostly for small molecules on silicon and metals, r²SCAN+rVV10 was off by 0.38 eV on average (70% of their mean size), and too low in 16. On the same structures the error was 0.30 eV (55%) in rev-vdW-DF2, 0.28 eV (51%) in RPBE. These checks, and any counts of repeated searches, are from calculations in our DFT code, another code. On our DFT code's structures for 81 cases, VASP's barriers and energies differed from that code's by a mean 0.016 eV in r²SCAN+rVV10 (1.4% of their mean size), by 0.009 eV or less in HSE06-D3(BJ) and RPBE (under 1%), and by 0.031 eV in rev-vdW-DF2 (3%). In the 38 quickest of 64 cases that were repeated whole, r²SCAN+rVV10's values differed by a median 0.013 eV (1%). But three of those searches ended with another path or site, and had values up to fourfold, or 1.5 eV, apart. RPBE has no dispersion term, so can put a state that dispersion binds, as it does a large adsorbed molecule, far too high. The methods' agreement is therefore also counted without it."], "members": [{"member": "at neighbouring atoms of two dimers in one row (Ge–Ge₂H₅ and Ge–H)", "r²SCAN+rVV10": 1.2, "HSE06-D3(BJ)": 1.29, "rev-vdW-DF2": 1.05, "RPBE": 0.78}, {"member": "at neighbouring atoms of two dimers in one row (Si–Ge₂H₅ and Si–H)", "r²SCAN+rVV10": 1.42, "HSE06-D3(BJ)": 1.48, "rev-vdW-DF2": 1.28, "RPBE": 1.03}], "agreement": {"margin": 0.03, "all methods but RPBE": {"on_each_member's_sign": {"agree": 2, "disagree": 0}, "on_each_pair's_order": {"agree": 1, "disagree": 0}}, "all methods": {"on_each_member's_sign": {"agree": 2, "disagree": 0}, "on_each_pair's_order": {"agree": 1, "disagree": 0}}, "HSE06-D3(BJ) against r²SCAN+rVV10": {"on_each_member's_sign": {"agree": 2, "disagree": 0}, "on_each_pair's_order": {"agree": 1, "disagree": 0}, "mean_difference": 0.075, "mean_absolute_difference_as_percent_of_the_mean_size": 5.7, "mean_absolute_difference_in_changes_between_members_as_percent_of_their_mean_size": 13.6}, "rev-vdW-DF2 against r²SCAN+rVV10": {"on_each_member's_sign": {"agree": 2, "disagree": 0}, "on_each_pair's_order": {"agree": 1, "disagree": 0}, "mean_difference": -0.145, "mean_absolute_difference_as_percent_of_the_mean_size": 11.1, "mean_absolute_difference_in_changes_between_members_as_percent_of_their_mean_size": 4.5}, "RPBE against r²SCAN+rVV10": {"on_each_member's_sign": {"agree": 2, "disagree": 0}, "on_each_pair's_order": {"agree": 1, "disagree": 0}, "mean_difference": -0.405, "mean_absolute_difference_as_percent_of_the_mean_size": 30.9, "mean_absolute_difference_in_changes_between_members_as_percent_of_their_mean_size": 13.6}}}]}